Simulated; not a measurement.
{"formula": "Sc4HfNi5", "space_group": "P4/mmm", "property": "optical response and colour of a metal", "method": {"name": "r²SCAN", "program": "dft", "known_error": "In our tests on 21 metals, its reflectance near 633 nm missed the measured one by 4 percentage points in the median, but by 19 to 28 in copper, TiN and AuAl₂, and in an earlier test by 38 in VN."}, "notes": ["The spectrum is that of independent particles, without local fields or spin–orbit coupling. The free electrons' damping isn't calculated, but taken as 0.1 eV. The transitions between bands are smeared by 0.1 eV, and their lifetimes, which would smooth peaks and dips, are left out.", "A reflectance is a flat surface's at normal incidence, and the colour is that of its mirror reflection in daylight. They and ε are means over polarisations. The film is free-standing and has that mean ε, and the sunlight is AM1.5G. The sphere is far smaller than the wavelength, and a value for a range is a mean over photon energy. The dip is the lowest clear local minimum from 390 to 750 nm, and its place is only rough.", "The lowest plasmon is taken as the first energy at which ε₁ rises through zero with an ε₂ under 2, or under 5 if that zero is sharp. The strongest peak of energy loss can lie far higher. Over 8 eV ε₁ often grazes zero, so the plasmon can be many eV wide, and another zero could have counted. Its energy hasn't been tested against measurement."], "values": {"unscreened_plasma_energy_of_free_electrons_eV": 5.65, "least_unscreened_plasma_energy_over_polarisations_eV": 5.16, "polarisation_of_plasmon_and_onset": "across c", "lowest_plasmon_eV": 13.62, "interband_onset_eV": null, "reflectance_percent": {"450 nm": 37, "550 nm": 34, "633 nm": 35, "650 nm": 37}, "permittivity_at_633_nm": {"ε1": 0.51, "ε2": 7.2}, "dip_in_reflectance": {"wavelength_nm": 570, "reflectance_percent": 33}, "interband_ε2": {"0.5 eV": 23, "0.75 eV": 17, "1 eV": 16, "1.25 eV": 9.1, "1.5 eV": 6.8, "2 eV": 7.0, "3 eV": 12, "5 eV": 11}, "colour_CIELAB": {"L*": 66, "a*": 0, "b*": -3, "C*": 3}, "sunlight_absorbed_by_an_opaque_piece_percent": 42, "daylight_through_a_10_nm_film_percent": 45, "width_of_hyperbolic_range_eV": 0.0, "absorption_of_a_small_sphere_in_water_um2_per_um3": {"400 to 700 nm": 19, "700 to 1350 nm": 10}, "mean_interband_ε2_from_800_to_2500_nm": 13}, "structure": {"cell": {"a": 3.153, "c": 15.787}, "sites": [["Sc", "2g", 0, 0, 0.2026], ["Sc", "2g", 0, 0, 0.4006], ["Hf", "1a", 0, 0, 0], ["Ni", "1d", 0.5, 0.5, 0.5], ["Ni", "2h", 0.5, 0.5, 0.0936], ["Ni", "2h", 0.5, 0.5, 0.3007]], "relaxed_in": "r²SCAN", "starting_structure": "a calculated one from the Alexandria database"}, "ground_state": {"method": "r²SCAN", "program": "dft", "energy_above_hull_meV_per_atom": 16, "magnetic_order": "none"}, "notes_on_the_results": {"notes": ["The free electrons' plasma energy is 5.65 eV (5.9 across c and 5.2 along c). The plasmon is given for light polarised across c, where the crystal conducts best. That polarisation's ε₁ first rises through zero at 1.93 eV, but with an ε₂ of 7.1 that is too damped to count as a plasmon. The lowest zero that is sharp, or has little loss, is the plasmon at 13.62 eV.", "Up to 8 eV, the mean ε₂ of the transitions between bands has local peaks of 14 at 3.6 eV and 4.9 at 7.2 eV. For light polarised across c, the ε₂ of the transitions between bands is already over 1 at 0.3 eV, the lowest energy that is looked at, so no onset is given. A clear window, in which it stays under 1 just above the plasmon, is looked for only where the plasmon lies under 5 eV.", "Between 0.5 and 5 eV, a small sphere of it in water absorbs with its most prominent peak at 1.76 eV, where its cross-section for each volume is 29 μm² per μm³ and ε is −3.0 + 6.3i. By 5 eV that cross-section has risen further, to 47. The sphere's plasmon needs ε₁ near −3.5 and a small ε₂.", "From 4.17 eV to 4.27 eV, ε₁ is negative for one polarisation and positive for another. But to count as hyperbolic it has to be larger in size than ε₂ in both, and no such range is 0.05 eV wide. Within that stretch it comes nearest at 4.21 eV, where ε is −0.09 + 11i across c and 0.11 + 11i along c."]}, "run_times": {"this_property": ["r²SCAN single point with independent-particle optics (10 atoms, 392 k-points, 183 bands, k·p interpolation between the k-points): 77 s on 4 vCPUs (AMD EPYC)."]}}